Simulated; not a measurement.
{"material": "amorphous MgAl₂O₄", "defect": "interstitial F", "method": "These results are calculated by density functional theory, in the hybrid HSE06 unless a key names another functional. The film is modelled by 6 periodic cells, with no surface, which were chosen from 8 for a low energy and a wide gap. First the learned potential PET-MAD-S 1.6 quenched them from the melt at about 60 K/ps, with springs to keep hot anions from pairing. r²SCAN then aged each by keeping whichever of over 100 local disturbances lowered it, and r²SCAN+rVV10 relaxed it to zero stress. Plain r²SCAN then relaxed its atoms once more. Each site is a random hollow of a cell. The film only relaxes about the defect, and isn't melted or annealed with it, so an impurity that was there during growth may be bonded otherwise. The search can move the defect by a bond or more, and to another place at each charge. Our plane-wave PAW DFT code relaxed each charge at fixed volume and spin, first in r²SCAN (500 eV) from distorted starts and from the neighbouring charges' structures, and then in HSE06 (450 eV) from the best of those, at the k-point (¼, ¼, ¼), with Γ too for the band edges. Spin–orbit coupling and zero-point motion are left out. Charged cells have Kumagai and Oba's correction, and vertical levels that of Gake et al., both in our own code, with the film's dielectric constants from perturbation theory in r²SCAN, at Γ in one to three of its cells.", "known_error": "In our tests, mostly on vacancies, H and main-group guests in oxides and nitrides, a site's thermodynamic level in HSE06 moved by 0.05 eV in VASP at the same structures (root mean square), by 0.2 in a cell four times as large, and by 0.2 with 60% more starts, which moved a mean of six sites by 0.1. Most hardly moved, and a few by 1 eV or more. Those starts moved HSE06's vertical levels by 0.4 eV, and formation energies in both HSE06 and r²SCAN by 0.2, apart from two sites in Si₃N₄. Where we compared them, HSE06's gaps of such cells lay from about 1.5 eV under measured ones (SiO₂ and AlN) to about 1 over (Nb₂O₅), so whether a level near an edge is in a real film's gap isn't settled.", "check_against_measurements": "In HSE06, eleven vertical levels in amorphous oxides were 0.9 eV from measured absorption, photoemission and detrapping energies (root mean square), which misses our bar of 0.6, though an absorption also has the attraction that these leave out. The error in a change was 1.2 eV, against 2.1 for predicting none. HSE06's thermodynamic levels in two silicate glasses failed against redox potentials in melts: under 80% of pairs were in order, and changes were worse than predicting none. A melt compensates each charge and these cells don't, and the errors follow the defect's charge, by about 1 eV for each unit.", "definitions": "A level is the Fermi level at which two relaxed charges are equal in energy, whatever barrier lies between them. A vertical level keeps the atoms of its first charge, and has no attraction between electron and hole. Each method's edges are its own highest filled and lowest empty levels of the same cell with nothing added. They can be tail states, and they and the film's own traps can lie on the miscoordinated atoms that a fast quench leaves. U is the level at which a charge gains an electron less that at which it loses one. It is given only at sites where every carrier is on or beside the defect, so its mean needn't be the difference of the mean levels. A carrier counts as spread if under about half of it lies in a sphere of 15 atoms' volume. So small a cell can't hold a shallow, hydrogen-like state. A state with no unpaired electron is spin-restricted. Each method has its own state of each charge, which is the lowest that it found, except that one with a spread carrier has to be 0.7 eV lower to count, and one with a carrier trapped elsewhere 0.5 eV. Charges that weren't tried can be lower, as the film itself can trap further carriers. A bond is any contact within 0.45 Å of the covalent radii's sum that no third atom bridges at over 80°. Formation energies have the Fermi level at the method's own valence edge, and exchange atoms with F₂ molecules. They leave out what the glass itself gained, where undoing the defect shows a gain. An atom's spin or share is that in its Voronoi cell.", "charges_tried": ["0", "−1"], "site": "1 of 6", "place_angstrom": [6.01, 1.02, 0.87], "the_host_cells_atoms_by_number_of_bonds_in_r2scan": {"Al": {"4": 15, "5": 14, "6": 1}, "Mg": {"4": 8, "5": 6, "6": 1}, "O": {"2": 1, "3": 34, "4": 25}}, "structure_before_relaxing_made_from_the_r2scan_host": {"lattice_angstrom": [[10.447, 0.019, -0.04], [0.021, 10.266, 0.181], [-0.04, 0.179, 10.483]], "positions_angstrom": {"Al1": [1.26, 9.81, 3.85], "Al2": [0.5, 5.47, 6.06], "Al3": [0.88, 9.59, 0.73], "Al4": [9.5, 1.02, 5.87], "Al5": [7.28, 7.59, 9.92], "Al6": [8.82, 6.41, 8.09], "Al7": [5.81, 3.59, 3.94], "Al8": [3.01, 1.25, 1.59], "Al9": [2.69, 9.31, 6.82], "Al10": [2.61, 4.46, 4.42], "Al11": [8.78, 2.96, 1.05], "Al12": [8.59, 1.31, 3.38], "Al13": [6.08, 1.05, 8.55], "Al14": [-0.02, 8.35, 6.32], "Al15": [10.11, 1.51, 8.99], "Al16": [6.67, 5.59, 6.21], "Al17": [2.53, 4.34, 1.5], "Al18": [4.44, 6.99, 9.82], "Al19": [10.18, 4.74, 2.85], "Al20": [4.85, 5.85, 2.76], "Al21": [2.59, 7.57, 1.63], "Al22": [6.97, 7.8, 2.28], "Al23": [10.04, 7.88, 3.13], "Al24": [8.16, 9.79, 7.99], "Al25": [4.93, 3.29, 6.98], "Al26": [8.31, 9.95, 0.69], "Al27": [6.52, 5.01, 0.51], "Al28": [3.02, 1.26, 8.93], "Al29": [1.56, 2.87, 6.96], "Al30": [5.95, 0.3, 2.87], "Mg31": [8.68, 3.75, 5.47], "Mg32": [3.55, 6.3, 6.71], "Mg33": [9.9, 6.55, 0.6], "Mg34": [7.75, 8.5, 5.01], "Mg35": [5.0, 9.57, 0.45], "Mg36": [0.29, 4.43, 9.39], "Mg37": [1.4, 7.34, 9.02], "Mg38": [5.56, 8.5, 7.25], "Mg39": [3.33, 4.59, 9.17], "Mg40": [4.09, 8.54, 4.29], "Mg41": [5.49, 2.54, 1.22], "Mg42": [0.75, 2.35, 4.04], "Mg43": [7.63, 3.83, 8.84], "Mg44": [6.4, 1.0, 5.35], "Mg45": [3.48, 1.31, 4.71], "O46": [8.1, 4.94, 7.19], "O47": [8.33, 7.61, 3.38], "O48": [6.29, 2.11, 3.04], "O49": [1.29, 7.9, 0.38], "O50": [3.16, 6.56, 8.63], "O51": [5.9, 4.55, 2.19], "O52": [6.51, 10.25, 7.29], "O53": [3.9, 7.97, 0.52], "O54": [0.26, 6.43, 2.46], "O55": [2.41, 2.96, 5.32], "O56": [3.41, 2.98, 7.92], "O57": [8.26, 8.09, 8.47], "O58": [1.31, 1.8, 8.44], "O59": [5.7, 8.05, 9.17], "O60": [10.15, 0.65, 4.17], "O61": [3.54, 2.92, 1.36], "O62": [8.13, 1.91, 5.16], "O63": [8.53, 8.11, 0.65], "O64": [0.98, 4.48, 7.48], "O65": [10.07, 4.85, 4.65], "O66": [2.24, 0.46, 0.18], "O67": [4.96, 10.26, 4.51], "O68": [8.47, 1.17, 1.51], "O69": [6.98, 4.56, 4.82], "O70": [6.47, 6.74, 0.97], "O71": [3.47, 0.06, 7.75], "O72": [7.61, 5.84, 9.54], "O73": [6.65, 9.45, 1.67], "O74": [9.95, 10.44, 10.28], "O75": [6.72, 7.32, 6.18], "O76": [9.02, 9.45, 6.33], "O77": [9.4, 4.67, 1.2], "O78": [1.54, 4.07, 2.99], "O79": [4.29, 4.69, 4.03], "O80": [7.11, 3.31, 0.3], "O81": [9.12, 1.01, 7.67], "O82": [9.45, 2.94, 2.91], "O83": [1.84, 4.65, 10.42], "O84": [4.72, 1.17, 9.65], "O85": [0.08, 2.43, 6.05], "O86": [3.9, 8.13, 6.25], "O87": [7.34, 0.18, 9.45], "O88": [1.24, 8.59, 7.5], "O89": [9.44, 2.98, 9.72], "O90": [2.2, 10.16, 5.4], "O91": [4.61, 0.6, 1.73], "O92": [6.28, 2.67, 7.94], "O93": [7.46, 10.18, 4.02], "O94": [10.21, 6.29, 9.2], "O95": [5.47, 7.4, 3.31], "O96": [2.14, 5.79, 5.45], "O97": [2.59, 8.63, 3.02], "O98": [5.09, 2.52, 5.4], "O99": [3.23, 5.92, 1.98], "O100": [0.41, 8.31, 4.65], "O101": [2.06, 1.15, 3.04], "O102": [4.9, 5.28, 10.12], "O103": [0.18, 9.35, 2.34], "O104": [5.09, 5.05, 6.88], "O105": [9.89, 6.76, 6.63], "F106": [6.01, 1.02, 0.87]}}, "gap_in_hse06_ev": 5.34, "gap_in_r2scan_ev": 4.27, "levels": [{"charges": "0/−1", "above_valence_edge_in_hse06_ev": 1.02, "below_conduction_edge_in_hse06_ev": 4.32, "above_valence_edge_in_r2scan_ev": 0.34, "notes_on_hse06": ["Here the spin changes on the atoms beside the F, and hardly on the F itself."]}], "vertical_levels": [{"from_charge": "0", "to_charge": "−1", "above_valence_edge_in_hse06_ev": 3.54, "below_conduction_edge_in_hse06_ev": 1.8}], "states_in_hse06": [{"charge": "0", "unpaired_electrons": 1, "carriers": "on or beside the defect", "lowest_of_the_charges_tried_at_fermi_levels": "below 1.02 eV", "formation_energy_in_hse06_ev": -0.75, "formation_energy_in_r2scan_ev": -1.08, "bonds_of_the_added_F": "Al at 1.83, Mg at 1.91 Å", "atoms_with_most_spin": [{"atom": "O84", "spin": 0.47, "from_the_added_atom_angstrom": 2.3, "bonds": "Al at 1.82, Al at 1.82, Mg at 2.03 Å"}, {"atom": "O71", "spin": 0.47, "from_the_added_atom_angstrom": 4.2, "bonds": "Al at 1.74, Al at 1.79 Å"}], "unpaired_electrons_tried_in_either_method": [1], "starts": {"HSE06": 1, "r²SCAN": 14}, "largest_force_ev_per_angstrom": 0.02, "relaxed_positions_of_atoms_that_moved_over_0.15_angstrom": {"Al13": [6.13, 1.03, 8.7], "Al28": [2.88, 1.33, 8.86], "Al29": [1.38, 2.89, 6.91], "Mg36": [0.28, 4.43, 9.55], "Mg41": [5.6, 2.78, 1.29], "O56": [3.51, 2.96, 8.14], "O71": [3.24, 0.38, 7.39], "O77": [9.78, 4.55, 1.09], "O80": [7.28, 3.53, 0.45], "O84": [4.46, 0.45, 9.1], "O87": [7.42, 0.02, 9.43], "O91": [4.47, 0.38, 1.76], "F106": [5.9, 1.51, -0.1]}}, {"charge": "−1", "unpaired_electrons": 0, "lowest_of_the_charges_tried_at_fermi_levels": "above 1.02 eV", "formation_energy_in_hse06_ev": 0.27, "formation_energy_in_r2scan_ev": -0.74, "correction_included_in_hse06_ev": 0.15, "bonds_of_the_added_F": "Al at 1.86, Mg at 1.90, Mg at 2.36 Å", "unpaired_electrons_tried_in_either_method": [0], "starts": {"HSE06": 1, "r²SCAN": 8}, "largest_force_ev_per_angstrom": 0.023, "relaxed_positions_of_atoms_that_moved_over_0.15_angstrom": {"Al1": [1.09, 9.8, 3.67], "Al9": [2.52, 9.42, 6.63], "Al13": [6.08, 1.0, 8.76], "Al22": [6.79, 7.89, 2.31], "Al23": [9.84, 7.86, 3.08], "Al25": [4.99, 3.31, 7.13], "Al27": [6.54, 5.17, 0.55], "Al28": [2.92, 1.23, 8.8], "Al29": [1.62, 2.73, 6.99], "Mg34": [7.61, 8.59, 5.01], "Mg36": [0.34, 4.31, 9.48], "Mg40": [3.85, 8.81, 4.18], "Mg41": [5.56, 2.82, 1.31], "Mg45": [3.55, 1.3, 5.16], "O47": [8.13, 7.66, 3.41], "O48": [6.14, 2.19, 3.08], "O51": [5.86, 4.7, 2.23], "O54": [0.0, 6.38, 2.48], "O56": [3.49, 2.98, 8.07], "O58": [1.24, 1.99, 8.64], "O59": [5.77, 7.92, 9.04], "O65": [10.18, 4.74, 4.7], "O67": [4.98, 10.33, 4.66], "O71": [2.79, 0.76, 7.07], "O72": [7.73, 5.91, 9.67], "O77": [9.86, 4.45, 1.06], "O80": [7.25, 3.55, 0.48], "O82": [9.32, 3.02, 2.97], "O84": [4.45, 0.36, 9.02], "O85": [0.2, 2.24, 6.06], "O86": [3.83, 8.29, 6.34], "O87": [7.41, 0.0, 9.45], "O90": [2.28, 10.0, 5.01], "O91": [4.38, 0.36, 1.92], "O92": [6.3, 2.64, 8.1], "O95": [5.28, 7.52, 3.29], "O97": [2.41, 8.64, 2.8], "O98": [5.15, 2.58, 5.54], "O100": [0.27, 8.3, 4.57], "O101": [1.67, 1.13, 2.73], "O103": [-0.03, 9.3, 2.26], "F106": [5.86, 1.48, 0.0]}}]}